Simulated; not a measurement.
{"series": "Responses to fields and strains: GaN with n Mg on cation sites and n Zr on cation sites, in a cell of 48 formula units, stress-free", "what_changes": "the number n", "about": "These values are gathered from the members' own records, and the series may have further members that aren't given here. A pair of members is compared in the methods that have both. The methods disagree on it if two put it in opposite orders, each by more than any stated margin, and it's otherwise too close to tell if one is within that margin. Signs are counted likewise. A percentage is null where the mean size is within the margin. Agreement between methods doesn't show that they're right.", "quantities": [{"quantity": "the wurtzite phase's static permittivity along c", "methods_and_checks": ["DFT, for one domain at 0 K, from structures that the learned potential PET-MAD proposed. Each functional has its own relaxations. Against measurements, the static permittivity of stress-free cells in r²SCAN+rVV10 had errors of +0 to +1% (2 values) in GaN."], "members": [{"member": "n = 0 (Ga48N48)", "r²SCAN+rVV10": 10.54, "r²SCAN": 10.63, "PBEsol": 11.19, "LDA": 10.7, "HSE06": 10.28}, {"member": "n = 2 (Ga44Mg2Zr2N48)", "r²SCAN+rVV10": 11.12, "r²SCAN": 11.21, "PBEsol": 11.81, "LDA": 11.33, "HSE06": 10.87}, {"member": "n = 4 (Ga40Mg4Zr4N48)", "r²SCAN+rVV10": 12.31, "r²SCAN": 12.4, "PBEsol": 13.15, "LDA": 12.68, "HSE06": 12.12}, {"member": "n = 6 (Ga36Mg6Zr6N48)", "r²SCAN+rVV10": 13.19, "r²SCAN": 13.2, "PBEsol": 14.06, "LDA": 13.76, "HSE06": 12.92}, {"member": "n = 8 (Ga32Mg8Zr8N48)", "r²SCAN+rVV10": 13.51, "r²SCAN": 13.47, "PBEsol": 14.3, "LDA": 14.11, "HSE06": 13.2}, {"member": "n = 12 (Ga24Mg12Zr12N48)", "r²SCAN+rVV10": 15.73, "r²SCAN": 15.48, "PBEsol": 16.78, "LDA": 16.98, "HSE06": 15.38}], "agreement": {"margin": 0.05, "all methods": {"on_each_member's_sign": {"agree": 6, "disagree": 0}, "on_each_pair's_order": {"agree": 15, "disagree": 0}}, "r²SCAN against r²SCAN+rVV10": {"on_each_member's_sign": {"agree": 6, "disagree": 0}, "on_each_pair's_order": {"agree": 15, "disagree": 0}, "mean_difference": -0.00167, "mean_absolute_difference_as_percent_of_the_mean_size": 0.7, "mean_absolute_difference_in_changes_between_members_as_percent_of_their_mean_size": 6.4}, "PBEsol against r²SCAN+rVV10": {"on_each_member's_sign": {"agree": 6, "disagree": 0}, "on_each_pair's_order": {"agree": 15, "disagree": 0}, "mean_difference": 0.815, "mean_absolute_difference_as_percent_of_the_mean_size": 6.4, "mean_absolute_difference_in_changes_between_members_as_percent_of_their_mean_size": 7.6}, "LDA against r²SCAN+rVV10": {"on_each_member's_sign": {"agree": 6, "disagree": 0}, "on_each_pair's_order": {"agree": 15, "disagree": 0}, "mean_difference": 0.527, "mean_absolute_difference_as_percent_of_the_mean_size": 4.1, "mean_absolute_difference_in_changes_between_members_as_percent_of_their_mean_size": 20.1}, "HSE06 against r²SCAN+rVV10": {"on_each_member's_sign": {"agree": 6, "disagree": 0}, "on_each_pair's_order": {"agree": 15, "disagree": 0}, "mean_difference": -0.272, "mean_absolute_difference_as_percent_of_the_mean_size": 2.1, "mean_absolute_difference_in_changes_between_members_as_percent_of_their_mean_size": 2.9}}}, {"quantity": "the wurtzite phase's e33, in C/m²", "methods_and_checks": ["DFT, for one domain at 0 K, from structures that the learned potential PET-MAD proposed. Each functional has its own relaxations. This quantity wasn't checked against measurements in GaN."], "members": [{"member": "n = 0 (Ga48N48)", "r²SCAN+rVV10": 0.79, "r²SCAN": 0.73, "PBEsol": 0.75, "LDA": 0.81, "HSE06": 0.77}, {"member": "n = 2 (Ga44Mg2Zr2N48)", "r²SCAN+rVV10": 0.97, "r²SCAN": 0.9, "PBEsol": 0.93, "LDA": 1.0, "HSE06": 0.94}, {"member": "n = 4 (Ga40Mg4Zr4N48)", "r²SCAN+rVV10": 1.25, "r²SCAN": 1.18, "PBEsol": 1.24, "LDA": 1.31, "HSE06": 1.23}, {"member": "n = 6 (Ga36Mg6Zr6N48)", "r²SCAN+rVV10": 1.71, "r²SCAN": 1.59, "PBEsol": 1.69, "LDA": 1.85, "HSE06": 1.64}, {"member": "n = 8 (Ga32Mg8Zr8N48)", "r²SCAN+rVV10": 1.83, "r²SCAN": 1.71, "PBEsol": 1.79, "LDA": 1.97, "HSE06": 1.76}, {"member": "n = 12 (Ga24Mg12Zr12N48)", "r²SCAN+rVV10": 2.71, "r²SCAN": 2.55, "PBEsol": 2.78, "LDA": 3.02, "HSE06": 2.67}], "agreement": {"margin": 0.015, "all methods": {"on_each_member's_sign": {"agree": 6, "disagree": 0}, "on_each_pair's_order": {"agree": 15, "disagree": 0}}, "r²SCAN against r²SCAN+rVV10": {"on_each_member's_sign": {"agree": 6, "disagree": 0}, "on_each_pair's_order": {"agree": 15, "disagree": 0}, "mean_difference": -0.1, "mean_absolute_difference_as_percent_of_the_mean_size": 6.5, "mean_absolute_difference_in_changes_between_members_as_percent_of_their_mean_size": 5.5}, "PBEsol against r²SCAN+rVV10": {"on_each_member's_sign": {"agree": 6, "disagree": 0}, "on_each_pair's_order": {"agree": 15, "disagree": 0}, "mean_difference": -0.0133, "mean_absolute_difference_as_percent_of_the_mean_size": 2.4, "mean_absolute_difference_in_changes_between_members_as_percent_of_their_mean_size": 5.2}, "LDA against r²SCAN+rVV10": {"on_each_member's_sign": {"agree": 6, "disagree": 0}, "on_each_pair's_order": {"agree": 15, "disagree": 0}, "mean_difference": 0.117, "mean_absolute_difference_as_percent_of_the_mean_size": 7.6, "mean_absolute_difference_in_changes_between_members_as_percent_of_their_mean_size": 14.7}, "HSE06 against r²SCAN+rVV10": {"on_each_member's_sign": {"agree": 6, "disagree": 0}, "on_each_pair's_order": {"agree": 15, "disagree": 0}, "mean_difference": -0.0417, "mean_absolute_difference_as_percent_of_the_mean_size": 2.7, "mean_absolute_difference_in_changes_between_members_as_percent_of_their_mean_size": 3.2}}}, {"quantity": "the wurtzite phase's d33 with its plane clamped, in pm/V", "methods_and_checks": ["DFT, for one domain at 0 K, from structures that the learned potential PET-MAD proposed. Each functional has its own relaxations. This quantity wasn't checked against measurements in GaN."], "members": [{"member": "n = 0 (Ga48N48)", "r²SCAN+rVV10": 1.96, "r²SCAN": 1.82, "PBEsol": 1.96, "LDA": 1.98, "HSE06": 1.92}, {"member": "n = 2 (Ga44Mg2Zr2N48)", "r²SCAN+rVV10": 2.68, "r²SCAN": 2.51, "PBEsol": 2.73, "LDA": 2.75, "HSE06": 2.62}, {"member": "n = 4 (Ga40Mg4Zr4N48)", "r²SCAN+rVV10": 3.89, "r²SCAN": 3.7, "PBEsol": 4.09, "LDA": 4.06, "HSE06": 3.84}, {"member": "n = 6 (Ga36Mg6Zr6N48)", "r²SCAN+rVV10": 6.42, "r²SCAN": 5.97, "PBEsol": 6.74, "LDA": 7.08, "HSE06": 6.16}, {"member": "n = 8 (Ga32Mg8Zr8N48)", "r²SCAN+rVV10": 7.48, "r²SCAN": 6.95, "PBEsol": 7.81, "LDA": 8.19, "HSE06": 7.21}, {"member": "n = 12 (Ga24Mg12Zr12N48)", "r²SCAN+rVV10": 15.72, "r²SCAN": 14.56, "PBEsol": 17.77, "LDA": 18.72, "HSE06": 15.53}], "agreement": {"margin": 0.05, "all methods": {"on_each_member's_sign": {"agree": 6, "disagree": 0}, "on_each_pair's_order": {"agree": 15, "disagree": 0}}, "r²SCAN against r²SCAN+rVV10": {"on_each_member's_sign": {"agree": 6, "disagree": 0}, "on_each_pair's_order": {"agree": 15, "disagree": 0}, "mean_difference": -0.44, "mean_absolute_difference_as_percent_of_the_mean_size": 6.9, "mean_absolute_difference_in_changes_between_members_as_percent_of_their_mean_size": 7.5}, "PBEsol against r²SCAN+rVV10": {"on_each_member's_sign": {"agree": 6, "disagree": 0}, "on_each_pair's_order": {"agree": 15, "disagree": 0}, "mean_difference": 0.492, "mean_absolute_difference_as_percent_of_the_mean_size": 7.7, "mean_absolute_difference_in_changes_between_members_as_percent_of_their_mean_size": 13.1}, "LDA against r²SCAN+rVV10": {"on_each_member's_sign": {"agree": 6, "disagree": 0}, "on_each_pair's_order": {"agree": 15, "disagree": 0}, "mean_difference": 0.772, "mean_absolute_difference_as_percent_of_the_mean_size": 12.1, "mean_absolute_difference_in_changes_between_members_as_percent_of_their_mean_size": 20.2}, "HSE06 against r²SCAN+rVV10": {"on_each_member's_sign": {"agree": 6, "disagree": 0}, "on_each_pair's_order": {"agree": 15, "disagree": 0}, "mean_difference": -0.145, "mean_absolute_difference_as_percent_of_the_mean_size": 2.3, "mean_absolute_difference_in_changes_between_members_as_percent_of_their_mean_size": 2.2}}}, {"quantity": "the wurtzite phase's thickness coupling kt², in %", "methods_and_checks": ["DFT, for one domain at 0 K, from structures that the learned potential PET-MAD proposed. Each functional has its own relaxations. This quantity wasn't checked against measurements in GaN."], "members": [{"member": "n = 0 (Ga48N48)", "r²SCAN+rVV10": 1.6, "r²SCAN": 1.4, "PBEsol": 1.5, "LDA": 1.7, "HSE06": 1.6}, {"member": "n = 2 (Ga44Mg2Zr2N48)", "r²SCAN+rVV10": 2.6, "r²SCAN": 2.2, "PBEsol": 2.4, "LDA": 2.7, "HSE06": 2.5}, {"member": "n = 4 (Ga40Mg4Zr4N48)", "r²SCAN+rVV10": 4.3, "r²SCAN": 3.8, "PBEsol": 4.2, "LDA": 4.5, "HSE06": 4.2}, {"member": "n = 6 (Ga36Mg6Zr6N48)", "r²SCAN+rVV10": 8.6, "r²SCAN": 7.5, "PBEsol": 8.4, "LDA": 9.7, "HSE06": 8.1}, {"member": "n = 8 (Ga32Mg8Zr8N48)", "r²SCAN+rVV10": 10.3, "r²SCAN": 9.0, "PBEsol": 10.0, "LDA": 11.4, "HSE06": 9.8}, {"member": "n = 12 (Ga24Mg12Zr12N48)", "r²SCAN+rVV10": 23.4, "r²SCAN": 21.3, "PBEsol": 25.0, "LDA": 27.3, "HSE06": 23.3}], "agreement": {"margin": 0.15, "all methods": {"on_each_member's_sign": {"agree": 6, "disagree": 0}, "on_each_pair's_order": {"agree": 15, "disagree": 0}}, "r²SCAN against r²SCAN+rVV10": {"on_each_member's_sign": {"agree": 6, "disagree": 0}, "on_each_pair's_order": {"agree": 15, "disagree": 0}, "mean_difference": -0.933, "mean_absolute_difference_as_percent_of_the_mean_size": 11.0, "mean_absolute_difference_in_changes_between_members_as_percent_of_their_mean_size": 9.4}, "PBEsol against r²SCAN+rVV10": {"on_each_member's_sign": {"agree": 6, "disagree": 0}, "on_each_pair's_order": {"agree": 15, "disagree": 0}, "mean_difference": 0.117, "mean_absolute_difference_as_percent_of_the_mean_size": 4.9, "mean_absolute_difference_in_changes_between_members_as_percent_of_their_mean_size": 7.3}, "LDA against r²SCAN+rVV10": {"on_each_member's_sign": {"agree": 6, "disagree": 0}, "on_each_pair's_order": {"agree": 15, "disagree": 0}, "mean_difference": 1.08, "mean_absolute_difference_as_percent_of_the_mean_size": 12.8, "mean_absolute_difference_in_changes_between_members_as_percent_of_their_mean_size": 16.8}, "HSE06 against r²SCAN+rVV10": {"on_each_member's_sign": {"agree": 6, "disagree": 0}, "on_each_pair's_order": {"agree": 15, "disagree": 0}, "mean_difference": -0.217, "mean_absolute_difference_as_percent_of_the_mean_size": 2.6, "mean_absolute_difference_in_changes_between_members_as_percent_of_their_mean_size": 2.7}}}, {"quantity": "the wurtzite phase's C33, in GPa", "methods_and_checks": ["DFT, for one domain at 0 K, from structures that the learned potential PET-MAD proposed. Each functional has its own relaxations. Against measurements, the stiffness of stress-free cells in r²SCAN+rVV10 had errors of −2 to +5% (5 values) in GaN."], "members": [{"member": "n = 0 (Ga48N48)", "r²SCAN+rVV10": 404.0, "r²SCAN": 399.0, "PBEsol": 382.0, "LDA": 409.0, "HSE06": 401.0}, {"member": "n = 2 (Ga44Mg2Zr2N48)", "r²SCAN+rVV10": 362.0, "r²SCAN": 358.0, "PBEsol": 342.0, "LDA": 365.0, "HSE06": 360.0}, {"member": "n = 4 (Ga40Mg4Zr4N48)", "r²SCAN+rVV10": 322.0, "r²SCAN": 319.0, "PBEsol": 303.0, "LDA": 324.0, "HSE06": 320.0}, {"member": "n = 6 (Ga36Mg6Zr6N48)", "r²SCAN+rVV10": 266.0, "r²SCAN": 266.0, "PBEsol": 250.0, "LDA": 262.0, "HSE06": 266.0}, {"member": "n = 8 (Ga32Mg8Zr8N48)", "r²SCAN+rVV10": 245.0, "r²SCAN": 246.0, "PBEsol": 230.0, "LDA": 241.0, "HSE06": 245.0}, {"member": "n = 12 (Ga24Mg12Zr12N48)", "r²SCAN+rVV10": 173.0, "r²SCAN": 175.0, "PBEsol": 157.0, "LDA": 162.0, "HSE06": 172.0}], "agreement": {"margin": 1.5, "all methods": {"on_each_member's_sign": {"agree": 6, "disagree": 0}, "on_each_pair's_order": {"agree": 15, "disagree": 0}}, "r²SCAN against r²SCAN+rVV10": {"on_each_member's_sign": {"agree": 6, "disagree": 0}, "on_each_pair's_order": {"agree": 15, "disagree": 0}, "mean_difference": -1.5, "mean_absolute_difference_as_percent_of_the_mean_size": 0.8, "mean_absolute_difference_in_changes_between_members_as_percent_of_their_mean_size": 3.4}, "PBEsol against r²SCAN+rVV10": {"on_each_member's_sign": {"agree": 6, "disagree": 0}, "on_each_pair's_order": {"agree": 15, "disagree": 0}, "mean_difference": -18.0, "mean_absolute_difference_as_percent_of_the_mean_size": 6.1, "mean_absolute_difference_in_changes_between_members_as_percent_of_their_mean_size": 3.2}, "LDA against r²SCAN+rVV10": {"on_each_member's_sign": {"agree": 6, "disagree": 0}, "on_each_pair's_order": {"agree": 15, "disagree": 0}, "mean_difference": -1.5, "mean_absolute_difference_as_percent_of_the_mean_size": 1.6, "mean_absolute_difference_in_changes_between_members_as_percent_of_their_mean_size": 6.9}, "HSE06 against r²SCAN+rVV10": {"on_each_member's_sign": {"agree": 6, "disagree": 0}, "on_each_pair's_order": {"agree": 15, "disagree": 0}, "mean_difference": -1.33, "mean_absolute_difference_as_percent_of_the_mean_size": 0.5, "mean_absolute_difference_in_changes_between_members_as_percent_of_their_mean_size": 1.4}}}]}